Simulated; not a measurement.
{"formula": "BaEuCu2Sb2", "space_group": "P-3m1", "property": "Bader charges", "method": {"name": "r²SCAN+rVV10, with Bader's analysis of the density", "program": "our DFT code", "known_error": "In our tests on over 100 crystals, our DFT code's and VASP's mean charges of an element differed by 0.01 e in the median, and by about 0.3 e at most, in perchlorates, where our DFT code's match a calculation with all the electrons."}, "notes": ["A Bader charge is not an oxidation state: in a salt it's usually smaller, and in an alloy it also counts how the atoms share the space.", "Our own script averages the atoms' charges, and gives any maximum of the density on a bond between two like atoms of a non-metal or metalloid to those atoms.", "Electrons between the atoms, as in an electride, count as an atom's unless the density has a maximum there.", "The values leave out spin–orbit coupling.", "The remaining notes are on the crystal's structure and ground state.", "r²SCAN can make the volume of a compound of divalent Eu 5% too small."], "caution": "The crystal's structure or ground state is in some doubt; see the notes after the results.", "structure": {"cell": {"a": 4.511, "c": 8.964}, "sites": [["Ba", "1a", 0, 0, 0], ["Eu", "1b", 0, 0, 0.5], ["Cu", "2d", "1/3", "2/3", 0.2788], ["Sb", "2d", "1/3", "2/3", 0.7322]], "relaxed_in": "r²SCAN+rVV10", "starting_structure": "a calculated one from the Open Quantum Materials Database"}, "values": {"mean_charges_e": {"Ba": 1.28, "Eu": 1.35, "Cu": -0.25, "Sb": -1.06}, "mean_basin_volumes_Å3": {"Ba": 28.1, "Eu": 20.5, "Cu": 19.4, "Sb": 35.3}}, "ground_state": {"method": "r²SCAN+rVV10", "program": "our DFT code", "energy_above_hull_meV_per_atom": 0, "magnetic_order": "ferromagnetic", "kind_of_order_is_decided_in_this_method": false}, "notes_on_the_results": {"notes": ["The remaining notes are on the crystal's structure and ground state.", "The magnetic order is undecided, since the lowest states are too close to rank with confidence.", "r²SCAN puts europium's filled 4f states too high, which often closes a gap, and then makes its magnetic order unreliable. In that functional the crystal's electrons nearly fill whole bands, so the real one may well be a semiconductor.", "Spin–orbit coupling takes the ground state's density of states at the Fermi level from 0.18 to 0.32 per eV per atom.", "r²SCAN+rVV10 can choose the wrong magnetic order in a metal."]}, "run_times": {"this_property": ["Our DFT code, r²SCAN+rVV10 single point with Bader charges (6 atoms, 726 k-points, spin-polarised): 60 s on 16 vCPUs (Intel Xeon)."]}}